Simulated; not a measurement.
{"formula": "Na3Ce2ThS6", "space_group": "C2/m", "property": "magnetic ground state among collinear orders", "method": {"name": "r²SCAN", "program": "dft", "known_error": "On compounds of Ce, Yb and the actinides in our tests, it told rightly whether a magnet has a net moment or is an antiferromagnet in 29 of 41, and gave moments to 30 of 43 that have no magnetic order. Its competing phases and elements may have used any of our builds. Put on one zero, their energies agreed within 0.13 meV per atom in nine of ten, but about one magnetic run in fifty ended in another state."}, "notes": ["The moments are spins alone, and a site's is that within a sphere whose radius is about 0.4 of its atom's shortest bond.", "The values with spin–orbit coupling rest on a further run, with no atom moved and the spins started along c. All the others leave it out. A small change in Ce's spin doesn't show that the coupling matters little.", "r²SCAN leaves the 4f electron of trivalent Ce at the Fermi level, which can make an insulator a metal. A partly filled 4f shell has several states in r²SCAN, and a calculation can end in one that is up to 0.1 eV per atom above the lowest.", "r²SCAN can give a metal moments that are too large, or that the real one lacks, and can choose the wrong order.", "The moment on Ce is the spin alone, without the orbital moment, which opposes the spin and is usually larger."], "caution": "Some of these results are doubtful; see the notes after them.", "structure": {"cell": {"a": 7.159, "b": 12.403, "c": 7.073, "beta": 109.74}, "sites": [["Na", "2a", 0, 0, 0], ["Na", "4g", 0, 0.3322, 0], ["Ce", "4h", 0, 0.1667, 0.5], ["Th", "2d", 0, 0.5, 0.5], ["S", "4i", 0.2539, 0, 0.7373], ["S", "8j", 0.2424, 0.3375, 0.739]], "relaxed_in": "r²SCAN", "starting_structure": "a calculated one from the Alexandria database"}, "values": {"magnetic_order": "antiferromagnetic", "kind_of_order_is_decided_in_this_method": false, "net_moment_μB_per_formula_unit": 0.0, "site_moments_μB": {"Ce": [1.1, -1.1], "Th": [0.06, -0.06]}, "with_spin_orbit": {"sizes_of_spin_moments_μB": {"Ce": 1.09}}, "without_it_on_the_same_k_points": {"sizes_of_spin_moments_μB": {"Ce": 1.1}}, "list_of_orders": [{"order": "the ground state's order (spins opposed in none of the Ce–Ce pairs at 4.13 Å and all at 7.07 Å)", "energy_meV_per_magnetic_atom": -1.5}, {"order": "parallel spins", "energy_meV_per_magnetic_atom": 0}, {"order": "spins opposed in 1/3 of the Ce–Ce pairs at 4.13 Å and 1/4 at 7.07 Å", "energy_meV_per_magnetic_atom": 8.0}, {"order": "spins opposed in 1/3 of the Ce–Ce pairs at 4.13 Å and all at 7.07 Å", "energy_meV_per_magnetic_atom": 8.8}, {"order": "spins opposed in all of the Ce–Ce pairs at 4.13 Å and half at 7.07 Å", "energy_meV_per_magnetic_atom": 14.4}]}, "ground_state": {"method": "r²SCAN", "program": "dft", "energy_above_hull_meV_per_atom": 32}, "notes_on_the_results": {"notes": ["By their coarse meshes of k-points, the list's energies can be several meV off.", "The magnetic order is undecided, since the lowest states are too close to rank with confidence. One of them has a net moment of 2.8 μB per formula unit, and the values are for another. Spins are parallel out to 4.13 Å, and opposed in all of the Ce–Ce pairs at 7.07 Å and in none at 7.16 Å. The spins form alternating (001) layers, 6.7 Å apart.", "This is the lowest state found from 14 collinear starts. The list's distances and energies, per Ce, are from rougher runs with fewer k-points, on the structure relaxed from parallel spins. With the full k-points, and relaxed only where that promised a gain, this state lies 1.9 meV per Ce below parallel spins. Relaxing this order promised next to no gain, so its structure is the one to which the parallel start relaxed. The list leaves out further states, from +9.1 up.", "The ground state's Fermi level lies about 0.3 eV above a gap of about 0.4 eV, with 2 electrons between them for every 24 atoms."]}}